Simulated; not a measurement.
{"material": "amorphous SiO₂/largely crystalline HfO₂ with an oxide layer of 50% Nb and 50% Y", "family": "dipole layers between amorphous silica and largely crystalline hafnia", "design": {"dopant": "Nb", "codopant": "Y", "share": 50}, "added_cations_1e14_per_cm2": {"Nb": 3.63, "Y": 3.63}, "method": "Learned potentials made this structure. NEP89 quenched the two films, and PET-MAD relaxed them, and then, with every mass set to 25 u, melted the middle of the stack at 5000 K, held it at 3200 K for 4.5 ps, cooled it to 1400 K in 9 ps and then to 100 K, and relaxed it. r²SCAN at 500 eV (PAW, Γ point, dipole correction) then relaxed it for up to 12 steps, towards 0.12 eV/Å. Atoms tagged 0 stayed where the potentials put them, and those tagged 2 moved as one body. The undoped stacks' and crystalline oxides' values were calculated beforehand in the DFT code, with the same PAW files. A threshold shift is the vacuum step of a blank, which is the same stack with a layer of HfO₂, less this stack's.", "check_against_measurements": "This method missed its check: for six elements, differences between mean shifts were 0.32 V off, where 0.25 was allowed and predicting no change gives 0.44. That supports a large change's direction, and not its size. The other quantities are unchecked. No measured shift was compared for Nb. Measured with Y alone, in other stacks: −0.14 V for 0.1 nm of its oxide, and −0.22 V for 0.7 nm (Zheng et al., IEEE Transactions on Electron Devices, 2022).", "limits": "There is no silicon channel, gate metal or fixed charge, and the layer was put at the interface by hand. The potentials have no explicit long-range electrostatics. PET-MAD's energies favour large dipoles more than r²SCAN's do, so it probably exaggerates differences between layers. The slab's free faces can set its gap. The melt's height is fixed by an assumed volume for each oxide, which the added thickness mostly repeats.", "note": "This is one small glass. Its step scatters from glass to glass by 0.6 to 1.2 V, depending on the layer, so only the mean of many is a prediction. A state's shares are as the DFT code divides it among the atoms, and another division would give other shares.", "zero_of_the_shifts": "The blank only adds HfO₂ to HfO₂, which should shift nothing, yet its vacuum step lies 0.26 ± 0.05 V from that of the stack with no layer, for an unknown cause. So the zero of these shifts is unsure by about that much, and those from the blank were mostly more negative than the measured ones. This layer's mean shift is negative from the blank and positive from the stack with no layer, so the calculation doesn't show which way it moves a threshold.", "threshold_shift_of_all_cells_V": {"mean": -0.158, "standard_error": 0.061, "cells": 126, "mean_from_the_stack_with_no_layer": 0.104}, "r2SCAN": {"vacuum_step_hafnia_less_silica_eV": -0.354, "slab_gap_eV": 2.745, "highest_filled_state_shares": {"Si": 0.0, "O": 0.95, "Hf": 0.05, "Nb": 0.0, "Y": 0.0}, "lowest_empty_state_shares": {"Si": 0.01, "O": 0.32, "Hf": 0.01, "Nb": 0.64, "Y": 0.01}, "threshold_shift_V": -1.272, "largest_force_left_eV_per_angstrom": 0.102, "dopants": {"Nb": {"effective_coordination_number": 4.35, "oxygen_bond_angstrom": 1.898, "share_of_its_oxygens_on_Si": 0.21, "share_of_its_oxygens_on_Hf": 0.68}, "Y": {"effective_coordination_number": 4.97, "oxygen_bond_angstrom": 2.229, "share_of_its_oxygens_on_Si": 0.61, "share_of_its_oxygens_on_Hf": 0.39}}, "Si_O_Si_bridges": 41, "oxygens_on_one_Si": 14, "O_O_bonds": 0}, "structure_from_the_learned_potentials": {"cell_angstrom": [10.5, 10.5, 30.0], "elements": "Si Si O O Si O O Si O Si Si Si O O O O Si Si O O O O Si O O O O O Si O Si O O O O O Si O Si O Si O O O O O O O O O Si O Si Si Si Si O Si O O O O O Si Si O O O O O O Si O O O O O O Hf O O O O O Hf O O Hf O Hf O O Hf O O O Hf Hf O Hf Hf O O Hf O O O O Hf Hf O Hf Hf Hf O O O O Hf O O O O O O O Hf O Hf Hf O O Hf O O O O Hf Hf Hf O Hf O O O O O Nb O O O O O Nb O O O Y Y O O O O Y Nb Y O Nb", "tags": "100111101110010111010010101001011010100111000111111010001110000100111010112212212112222221111121121222211212222121211112221111112122212121211122111111111111111111111111", "positions_angstrom": [[3.935, 8.952, 16.785], [10.06, 7.42, 6.555], [2.42, 7.739, 7.693], [3.728, 8.211, 10.106], [7.936, 3.366, 14.776], [0.64, 3.583, 9.694], [1.544, 8.254, 12.846], [6.4, 3.985, 7.101], [7.42, 1.09, 11.227], [2.057, 1.756, 12.338], [9.08, 6.26, 11.533], [7.18, 6.887, 6.249], [9.618, 8.591, 7.607], [3.314, 2.7, 12.757], [2.889, 2.609, 8.617], [0.829, 9.51, 10.401], [0.725, 4.112, 11.262], [7.689, 4.796, 9.746], [6.654, 5.325, 6.159], [1.936, 5.114, 11.589], [2.307, 5.9, 5.898], [6.117, 7.909, 5.518], [5.218, 4.558, 11.22], [0.992, 3.598, 7.092], [4.035, 4.108, 10.29], [8.722, 7.001, 5.689], [4.191, 9.164, 12.673], [6.251, 1.048, 8.665], [8.091, 9.01, 7.972], [4.592, 1.635, 18.585], [3.432, 8.661, 8.544], [2.282, 1.064, 10.839], [6.364, 3.725, 14.844], [0.709, 1.144, 8.539], [8.14, 3.495, 10.612], [4.889, 4.062, 7.671], [4.774, 8.839, 11.191], [2.571, 5.163, 8.372], [4.986, 8.916, 6.143], [10.06, 9.875, 12.812], [1.639, 0.207, 9.609], [9.847, 7.646, 11.535], [0.806, 8.001, 5.651], [0.138, 6.085, 7.316], [6.625, 2.439, 6.52], [7.006, 9.637, 14.351], [8.675, 6.027, 9.962], [6.562, 7.452, 17.091], [9.943, 4.949, 11.882], [6.255, 5.298, 10.26], [6.209, 6.802, 12.691], [2.778, 10.134, 8.536], [0.391, 8.844, 11.857], [1.266, 2.675, 8.426], [3.678, 4.028, 8.738], [6.469, 0.862, 7.04], [5.377, 10.191, 10.586], [7.387, 2.652, 11.727], [7.73, 6.231, 12.504], [7.447, 4.266, 8.3], [7.717, 10.283, 6.984], [4.834, 8.659, 7.749], [3.55, 8.438, 5.456], [6.751, 0.221, 9.967], [1.484, 5.181, 7.146], [7.299, 7.582, 7.734], [8.558, 2.086, 15.578], [7.797, 9.574, 9.482], [8.115, 2.667, 13.188], [5.354, 0.035, 6.116], [6.041, 7.879, 11.491], [2.321, 7.546, 6.078], [3.248, 9.804, 18.015], [9.894, 2.444, 18.639], [3.666, 4.274, 24.492], [6.111, 7.768, 24.54], [7.817, 0.947, 20.724], [6.431, 6.016, 22.728], [7.548, 0.768, 23.008], [2.409, 5.667, 18.802], [3.71, 6.013, 22.532], [0.099, 7.178, 19.822], [2.989, 7.841, 20.757], [8.964, 9.516, 22.531], [7.548, 4.267, 23.014], [8.918, 7.768, 24.489], [3.665, 0.769, 24.483], [2.299, 7.765, 23.01], [6.106, 0.764, 24.533], [9.64, 1.035, 17.21], [5.636, 9.322, 19.389], [5.636, 4.501, 17.486], [6.395, 0.799, 19.241], [9.404, 10.068, 15.637], [8.912, 0.77, 24.484], [3.268, 9.515, 15.345], [7.623, 8.962, 16.289], [10.212, 6.016, 24.117], [0.823, 6.039, 14.572], [2.299, 4.267, 23.014], [4.964, 9.514, 24.112], [6.43, 2.518, 22.726], [1.184, 9.517, 22.73], [9.089, 6.046, 20.504], [5.372, 6.381, 19.575], [6.11, 4.263, 24.544], [4.902, 4.054, 20.281], [8.958, 2.521, 22.532], [4.962, 6.014, 24.12], [2.296, 0.768, 23.012], [3.709, 2.524, 22.533], [4.416, 3.087, 14.347], [7.551, 7.766, 23.013], [3.666, 2.392, 20.37], [1.18, 6.015, 22.723], [2.245, 2.65, 18.717], [7.198, 2.748, 18.986], [7.776, 7.603, 20.853], [1.048, 4.268, 18.907], [8.916, 4.274, 24.49], [3.712, 9.514, 22.527], [1.179, 2.516, 22.722], [2.502, 0.678, 20.783], [0.005, 5.128, 17.389], [1.052, 0.954, 16.48], [10.228, 4.333, 20.407], [3.819, 9.7, 20.434], [7.692, 0.158, 17.662], [10.211, 9.515, 24.119], [3.561, 5.89, 20.346], [0.861, 7.764, 24.54], [0.855, 0.768, 24.541], [4.961, 2.516, 24.119], [2.442, 4.159, 20.895], [0.859, 4.264, 24.54], [7.717, 4.321, 20.924], [3.668, 7.767, 24.482], [6.787, 7.688, 19.087], [10.21, 2.517, 24.116], [2.851, 1.323, 17.362], [5.223, 1.047, 13.974], [8.813, 2.676, 20.349], [6.435, 9.515, 22.72], [8.958, 6.018, 22.531], [1.776, 0.712, 13.506], [0.635, 7.898, 16.703], [8.773, 7.418, 15.503], [9.996, 6.036, 15.789], [5.062, 0.841, 20.858], [0.043, 10.192, 18.581], [3.764, 4.945, 14.666], [3.625, 2.253, 15.891], [5.425, 9.585, 16.313], [5.064, 9.818, 14.287], [8.655, 8.292, 18.13], [5.894, 3.255, 11.951], [4.957, 5.684, 12.362], [1.066, 9.675, 14.74], [5.241, 6.018, 15.957], [8.847, 4.651, 15.048], [0.758, 2.745, 12.155], [7.841, 5.777, 18.887], [5.751, 7.31, 14.144], [2.526, 6.204, 13.232], [10.487, 8.382, 18.358], [8.598, 0.494, 13.814], [3.849, 7.389, 16.841], [6.358, 4.5, 19.109]]}, "structure_after_r2SCAN": {"cell_angstrom": [10.5, 10.5, 30.0], "elements": "Si Si O O Si O O Si O Si Si Si O O O O Si Si O O O O Si O O O O O Si O Si O O O O O Si O Si O Si O O O O O O O O O Si O Si Si Si Si O Si O O O O O Si Si O O O O O O Si O O O O O O Hf O O O O O Hf O O Hf O Hf O O Hf O O O Hf Hf O Hf Hf O O Hf O O O O Hf Hf O Hf Hf Hf O O O O Hf O O O O O O O Hf O Hf Hf O O Hf O O O O Hf Hf Hf O Hf O O O O O Nb O O O O O Nb O O O Y Y O O O O Y Nb Y O Nb", "tags": "100111101110010111010010101001011010100111000111111010001110000100111010112212212112222221111121121222211212222121211112221111112122212121211122111111111111111111111111", "positions_angstrom": [[4.047, 8.652, 16.644], [10.06, 7.42, 6.555], [2.42, 7.739, 7.693], [3.743, 8.156, 10.076], [8.067, 3.185, 14.724], [0.653, 3.56, 9.705], [1.59, 8.138, 12.741], [6.4, 3.985, 7.101], [7.426, 1.038, 11.197], [2.126, 1.68, 12.302], [9.142, 6.202, 11.51], [7.18, 6.887, 6.249], [9.618, 8.591, 7.607], [3.458, 2.544, 12.615], [2.889, 2.609, 8.617], [0.852, 9.415, 10.299], [0.797, 4.074, 11.277], [7.752, 4.749, 9.742], [6.654, 5.325, 6.159], [2.018, 5.073, 11.552], [2.307, 5.9, 5.898], [6.117, 7.909, 5.518], [5.278, 4.506, 11.198], [0.992, 3.598, 7.092], [4.094, 4.071, 10.269], [8.722, 7.001, 5.689], [4.218, 8.998, 12.642], [6.251, 1.048, 8.665], [8.091, 9.01, 7.972], [4.758, 1.248, 18.364], [3.432, 8.661, 8.544], [2.261, 1.001, 10.802], [6.499, 3.572, 14.757], [0.709, 1.144, 8.539], [8.2, 3.428, 10.574], [4.889, 4.062, 7.671], [4.798, 8.772, 11.152], [2.571, 5.163, 8.372], [4.986, 8.916, 6.143], [10.173, 9.855, 12.689], [1.618, 0.174, 9.576], [9.854, 7.61, 11.491], [0.806, 8.001, 5.651], [0.138, 6.085, 7.316], [6.625, 2.439, 6.52], [7.141, 9.4, 14.246], [8.754, 5.963, 9.936], [6.715, 7.136, 16.883], [10.008, 4.906, 11.881], [6.327, 5.254, 10.264], [6.267, 6.761, 12.602], [2.778, 10.134, 8.536], [0.448, 8.767, 11.768], [1.266, 2.675, 8.426], [3.678, 4.028, 8.738], [6.469, 0.862, 7.04], [5.358, 10.153, 10.566], [7.457, 2.592, 11.701], [7.778, 6.172, 12.458], [7.447, 4.266, 8.3], [7.717, 10.283, 6.984], [4.834, 8.659, 7.749], [3.55, 8.438, 5.456], [6.732, 0.194, 9.955], [1.484, 5.181, 7.146], [7.299, 7.582, 7.734], [8.632, 1.864, 15.491], [7.789, 9.556, 9.477], [8.232, 2.551, 13.122], [5.354, 0.035, 6.116], [6.107, 7.846, 11.407], [2.321, 7.546, 6.078], [3.365, 9.425, 17.921], [10.099, 2.149, 18.45], [3.823, 3.87, 24.265], [6.268, 7.364, 24.313], [7.98, 0.569, 20.504], [6.588, 5.612, 22.5], [7.705, 0.364, 22.78], [2.621, 5.269, 18.568], [3.867, 5.609, 22.304], [0.252, 6.831, 19.701], [3.159, 7.443, 20.527], [9.122, 9.112, 22.304], [7.706, 3.863, 22.786], [9.076, 7.364, 24.261], [3.822, 0.365, 24.256], [2.457, 7.361, 22.782], [6.264, 0.36, 24.305], [9.772, 0.72, 17.071], [5.8, 8.932, 19.192], [5.725, 4.133, 17.296], [6.553, 0.416, 19.051], [9.53, 9.847, 15.447], [9.07, 0.366, 24.257], [3.381, 9.382, 15.278], [7.807, 8.64, 16.114], [10.37, 5.612, 23.89], [1.019, 5.754, 14.486], [2.457, 3.863, 22.787], [5.122, 9.11, 23.884], [6.587, 2.114, 22.498], [1.342, 9.113, 22.502], [9.242, 5.649, 20.283], [5.526, 5.992, 19.338], [6.267, 3.859, 24.316], [5.074, 3.658, 20.083], [9.116, 2.117, 22.304], [5.119, 5.61, 23.892], [2.454, 0.364, 22.785], [3.866, 2.12, 22.306], [4.562, 2.856, 14.212], [7.708, 7.362, 22.786], [3.818, 2.001, 20.156], [1.338, 5.611, 22.495], [2.415, 2.271, 18.504], [7.39, 2.351, 18.741], [7.923, 7.195, 20.64], [1.233, 3.896, 18.746], [9.074, 3.87, 24.262], [3.87, 9.11, 22.3], [1.337, 2.112, 22.495], [2.665, 0.291, 20.56], [0.162, 4.891, 17.301], [1.184, 0.639, 16.358], [10.396, 3.964, 20.236], [3.979, 9.305, 20.213], [7.874, -0.215, 17.494], [10.369, 9.111, 23.891], [3.739, 5.503, 20.126], [1.018, 7.36, 24.312], [1.013, 0.364, 24.314], [5.119, 2.112, 23.891], [2.59, 3.766, 20.655], [1.017, 3.86, 24.312], [7.868, 3.918, 20.693], [3.826, 7.363, 24.254], [6.94, 7.299, 18.894], [10.368, 2.113, 23.889], [3.029, 0.968, 17.16], [5.446, 0.832, 13.849], [8.989, 2.3, 20.147], [6.593, 9.111, 22.492], [9.116, 5.614, 22.304], [1.896, 0.627, 13.462], [0.773, 7.617, 16.591], [8.982, 7.181, 15.309], [10.204, 5.808, 15.702], [5.222, 0.461, 20.642], [0.115, 9.881, 18.452], [3.918, 4.705, 14.508], [3.748, 1.99, 15.716], [5.545, 9.309, 16.217], [5.197, 9.605, 14.225], [8.827, 7.904, 17.966], [5.976, 3.226, 11.95], [5.007, 5.665, 12.293], [1.164, 9.547, 14.618], [5.397, 5.708, 15.81], [9.008, 4.44, 14.993], [0.859, 2.717, 12.177], [7.976, 5.381, 18.661], [5.789, 7.248, 14.058], [2.69, 6.125, 13.195], [10.645, 8.063, 18.267], [8.634, 0.345, 13.706], [3.931, 7.094, 16.542], [6.512, 4.083, 18.889]]}, "run_times": ["melt and quench of 2 cells with the learned potential PET-MAD, 64 runs (168 atoms): 2,430 to 6,181 s each on 4 vCPUs (AMD EPYC, Intel Xeon).", "r²SCAN relaxation, 128 runs (168 atoms): 105 to 1,023 s each on 16 vCPUs (AMD EPYC, Intel Xeon).", "HSE06 single point, 4 runs (168 atoms): 433 to 1,474 s each on 16 vCPUs (AMD EPYC, Intel Xeon)."]}